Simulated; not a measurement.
{"formula": "Sr3Pd2Cu2Ge4", "space_group": "Immm", "property": "Bader charges", "method": {"name": "r²SCAN, with Bader's analysis of the density", "program": "our DFT code", "known_error": "In our tests on over 100 crystals, our DFT code's and VASP's mean charges of an element differed by 0.01 e in the median, and by about 0.3 e at most, in perchlorates, where our DFT code's match a calculation with all the electrons."}, "notes": ["Sites are numbered by element in the order of the structure's list, and are given only where an element's atoms differ by 0.05 e or more.", "A Bader charge is not an oxidation state: in a salt it's usually smaller, and in an alloy it also counts how the atoms share the space.", "Our own script averages the atoms' charges, and gives any maximum of the density on a bond between two like atoms of a non-metal or metalloid to those atoms.", "Electrons between the atoms, as in an electride, count as an atom's unless the density has a maximum there."], "structure": {"cell": {"a": 4.331, "b": 4.508, "c": 24.293}, "sites": [["Sr", "2a", 0, 0, 0], ["Sr", "4j", 0.5, 0, 0.1474], ["Pd", "4i", 0, 0, 0.248], ["Cu", "4j", 0.5, 0, 0.4024], ["Ge", "4i", 0, 0, 0.4482], ["Ge", "4j", 0.5, 0, 0.3013]], "relaxed_in": "r²SCAN", "starting_structure": "a calculated one from the Open Quantum Materials Database"}, "values": {"mean_charges_e": {"Sr": 1.4, "Pd": -0.6, "Cu": -0.43, "Ge": -0.53}, "charges_of_unlike_sites_e": {"Ge1": -0.89, "Ge2": -0.17}, "mean_basin_volumes_Å3": {"Sr": 19.1, "Pd": 20.7, "Cu": 21.2, "Ge": 24.1}}, "ground_state": {"method": "r²SCAN", "program": "our DFT code", "energy_above_hull_meV_per_atom": 32, "magnetic_order": "none"}, "run_times": {"this_property": ["Our DFT code, r²SCAN single point with Bader charges (11 atoms, 432 k-points): 20 s on 16 vCPUs (AMD EPYC)."]}}